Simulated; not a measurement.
{"formula": "Ba5SrCa2", "space_group": "Pmc2_1", "property": "electric field gradients and quadrupole couplings", "method": {"name": "r²SCAN", "program": "dft", "known_error": "In our tests on 74 crystals, none a known magnet or with a U, 83 quadrupole couplings lay typically 10% from the measured ones, but small ones can be far off, and in four salts with nearly degenerate d orbitals Fe's Mössbauer splittings were mostly 1.6 to 3 times too large."}, "notes": ["The gradients are for atoms at rest. Vzz is the tensor's principal value of largest size. A coupling is the size of eQVzz/h, for the isotope's tabulated quadrupole moment Q (Stone, IAEA, INDC(NDS)-0833, 2021). A site's number counts its element's sites in the structure's order.", "The gradients are those of the magnetic state, whose order, uneven filling of the orbitals or slight distortion can give a site a gradient or an asymmetry that the structure's symmetry forbids. Where it makes a site's atoms differ, the largest is given. An NQR line leaves out the hyperfine field of that order, which would split it."], "caution": "Some of these results are doubtful; see the notes after them.", "structure": {"cell": {"a": 6.995, "b": 8.797, "c": 15.254}, "sites": [["Ba", "2a", 0, 0.0026, 0], ["Ba", "2a", 0, 0.2563, 0.2539], ["Ba", "2a", 0, 0.4943, 0.0084], ["Ba", "2b", 0.5, 0, 0.1716], ["Ba", "2b", 0.5, 0.2596, 0.4212], ["Sr", "2a", 0, 0.2553, 0.7561], ["Ca", "2b", 0.5, 0.2532, 0.9196], ["Ca", "2b", 0.5, 0.4984, 0.6731]], "relaxed_in": "r²SCAN", "starting_structure": "a calculated one from the Alexandria database"}, "values": {"sites": {"Ba1": {"Vzz_1e21_V_per_m2": -3.19, "asymmetry": 0.57, "isotope": "137Ba", "quadrupole_coupling_size_MHz": 18.2, "highest_NQR_line_MHz": 9.59}, "Ba2": {"Vzz_1e21_V_per_m2": -3.01, "asymmetry": 0.73, "isotope": "137Ba", "quadrupole_coupling_size_MHz": 17.2, "highest_NQR_line_MHz": 9.31}, "Ba3": {"Vzz_1e21_V_per_m2": -2.34, "asymmetry": 0.41, "isotope": "137Ba", "quadrupole_coupling_size_MHz": 13.4, "highest_NQR_line_MHz": 6.86}, "Ba4": {"Vzz_1e21_V_per_m2": -3.7, "asymmetry": 0.52, "isotope": "137Ba", "quadrupole_coupling_size_MHz": 21.1, "highest_NQR_line_MHz": 11.0}, "Ba5": {"Vzz_1e21_V_per_m2": 4.67, "asymmetry": 0.41, "Vzz_axis": "along a", "isotope": "137Ba", "quadrupole_coupling_size_MHz": 26.7, "highest_NQR_line_MHz": 13.7}, "Sr": {"Vzz_1e21_V_per_m2": 1.21, "asymmetry": 0.5, "isotope": "87Sr", "quadrupole_coupling_size_MHz": 8.9, "highest_NQR_line_MHz": 1.45}, "Ca1": {"Vzz_1e21_V_per_m2": 0.43, "asymmetry": 0.49, "isotope": "43Ca", "quadrupole_coupling_size_MHz": 0.429, "highest_NQR_line_MHz": 0.09}, "Ca2": {"Vzz_1e21_V_per_m2": 0.56, "asymmetry": 0.42, "isotope": "43Ca", "quadrupole_coupling_size_MHz": 0.55, "highest_NQR_line_MHz": 0.116}}}, "ground_state": {"method": "r²SCAN", "program": "dft", "energy_above_hull_meV_per_atom": 0, "magnetic_order": "ferrimagnetic", "kind_of_order_is_decided_in_this_method": false}, "notes_on_the_results": {"notes": ["At Sr, Ca1 and Ca2, a coarser mesh of k-points may change the gradient by up to a quarter, or by 0.04 × 10²¹ V/m² where it is small.", "The remaining notes are on the crystal's structure and ground state.", "The crystal's relaxation moved far from the starting structure.", "The crystal's relaxation began in space group Pbam with 16 atoms in the primitive cell, and didn't keep that symmetry.", "The magnetic order is undecided, since no other order was obtained on this structure. DFT often gives a metal weak moments that the real one lacks, so this one's may not be real."]}, "run_times": {"this_property": ["r²SCAN single point with electric field gradients (16 atoms, 210 k-points, spin-polarised): 24 min on 32 vCPUs (Intel Xeon).", "r²SCAN single point with electric field gradients (16 atoms, 108 k-points, spin-polarised): 18 min on 16 vCPUs (AMD EPYC).", "Together these used 18 vCPU-hours."]}}